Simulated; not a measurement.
{"formula": "FeAsS", "space_group": "P2_1/c", "property": "spin–orbit splittings at the band edges", "method": {"name": "r²SCAN with spin–orbit coupling", "program": "dft", "known_error": "In our tests on 11 semiconductors with no atom heavier than tellurium, r²SCAN's split-off energies were typically 5% under the measured ones (in Carrier and Wei, arXiv:cond-mat/0403409), while its gaps are usually too narrow, and its spin splittings have had only one test against measurement (Sakano et al., arXiv:1205.3005)."}, "notes": ["The bands, and so the gap, were made self-consistent with spin–orbit coupling, with no atom moved.", "The crystal has an inversion, which with time reversal keeps every level twofold, so no band's spins are split.", "Coordinates of k are in the reciprocal axes of the conventional cell."], "structure": {"cell": {"a": 5.697, "b": 5.643, "c": 5.715, "beta": 111.72}, "sites": [["Fe", "4e", 0.2126, 0.0087, 0.2038], ["As", "4e", 0.3527, 0.6304, 0.1288], ["S", "4e", 0.1524, 0.1304, 0.8225]], "relaxed_in": "r²SCAN", "starting_structure": "a measured one from the Crystallography Open Database"}, "values": {"r²SCAN_gap_without_the_coupling_eV": 0.83, "r²SCAN_gap_with_the_coupling_eV": 0.81, "valence_top_at": "zone-boundary point k = (0, 0.5, 0.5)", "conduction_bottom_at": "Γ", "valence_spin_splitting_meV": 0, "valence_spin_splitting_coefficient_α_eV_Å": 0, "conduction_spin_splitting_meV": 0, "conduction_spin_splitting_coefficient_α_eV_Å": 0}, "measured": ["Measured: band gap 0.78 eV."], "ground_state": {"method": "r²SCAN", "program": "dft", "energy_above_hull_meV_per_atom": 5, "magnetic_order": "none"}, "notes_on_the_results": {"notes": ["Without the coupling, neither edge is a threefold level that lies clear of the other bands, so no split-off energy is given.", "The remaining notes are on the crystal's structure and ground state.", "At its size, the gap in r²SCAN is typically 20 to 40% too narrow, by our tests, and can be under half the real one."]}, "run_times": {"this_property": ["r²SCAN+SOC single point with band energies (12 atoms, 96 k-points, with a search for the band edges): 3.8 min on 16 vCPUs (AMD EPYC)."]}}